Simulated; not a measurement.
{"formula": "CaMoO4", "space_group": "I4_1/a", "property": "the electronic and static permittivities, Born charges and optical vibrations at Γ", "method": {"name": "the dielectric response, starting from the crystal as relaxed in r²SCAN+D3", "program": "our DFT code", "run_in": "r²SCAN+D3", "as_run": ["Our DFT code calculated the response to a field and the vibrations at Γ by perturbation theory in r²SCAN+D3, for the relaxed crystal."], "by_quantity": ["birefringence: r²SCAN+D3, of the electrons alone, at long wavelengths; in size", "refractive index: r²SCAN+D3, of the electrons alone, at long wavelengths"], "in_general": "Perturbation theory gives the electronic permittivity and, except in most magnets, the Born charges. Where it can't take the ground state's functional, another stands in. Harmonic vibrations give the ions' part. Against measurements, r²SCAN's electronic permittivity was typically 5% off (HSE06's 2%), at worst 31% high or 66% low, and the top frequency 3%. Across 120 crystals, r²SCAN's static permittivity was typically 4% off below 20, and 21% above. Our DFT code gives the electrons' response and force constants. A repeat uses VASP. Our own scripts take slopes where runs give only forces or Berry phases, impose symmetry and sum rules, find the modes, and apply Gonze and Lee's formulas."}, "notes": ["Our DFT code calculated the response to a field and the vibrations at Γ by perturbation theory in r²SCAN+D3, for the relaxed crystal."], "structure": {"origin_choice": 2, "cell": {"a": 5.204, "c": 11.318}, "sites": [["Ca", "4a", 0, 0.25, 0.125], ["Mo", "4b", 0, 0.25, 0.625], ["O", "16f", 0.1524, 0.0073, 0.7101]], "relaxed_in": "r²SCAN+D3", "starting_structure": "a measured one from the Crystallography Open Database"}, "values": {"electronic_permittivity": 3.79, "static_permittivity": 10.8, "refractive_index": 1.946, "birefringence": 0.003, "lowest_optical_vibration_at_Γ_in_cm⁻¹": 113, "highest_vibration_at_Γ_without_the_longitudinal_shift_in_cm⁻¹": 898, "highest_vibration_at_Γ_with_the_longitudinal_shift_in_cm⁻¹": 921}, "notes_on_the_results": {"notes": ["Electronic permittivity ε∞, with the ions held: 3.78 in the plane of a and b and 3.79 along c, with a mean of 3.79. Well below the gap and above the vibrations, the mean gives a refractive index of 1.946, and the birefringence is 0.003, with the higher index for a field along c.", "Born charges in e, as means over directions: Ca +2.87, Mo +4.59, O −1.87 (principal values −3.32, −1.22 and −1.06).", "Static permittivity, with the ions free and the cell held: 11.5 in the plane of a and b and 9.35 along c, with a mean of 10.8. Of the 7.01 that the ions add to the mean, 2.60 comes from the vibration at 213 cm⁻¹ (kinetic energy 75% Ca and 16% Mo), 1.25 from that at 151 cm⁻¹ (95% O) and 1.15 from that at 249 cm⁻¹ (79% O and 17% Ca). The polar vibrations' mean frequency, weighted by what each adds and taken over inverse squares, is 220 cm⁻¹.", "Optical vibrations at Γ, without the longitudinal shift, run from 113 to 898 cm⁻¹, and number 33. The lowest one's kinetic energy is 72% Mo and 24% O, and the highest one's 100% O. With the field that a long polar wave brings, the highest frequency in any direction is 921 cm⁻¹, and that vibration's kinetic energy is 79% O and 21% Mo."]}, "run_times": {"this_calculation": ["Our DFT code, r²SCAN+D3 DFPT Γ-point phonons, permittivity and Born charges with their ground state (12 atoms, 75 k-points): 2.8 min on 16 vCPUs (Intel Xeon)."]}}